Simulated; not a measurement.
{"step": "Si2Cl6* → 2 SiCl3*", "covered_by": "Cl*, 9 in the cell, or 8.1 a nm²", "face": "CoSi₂(111)", "about": "Part of a network of reactions for the thermal atomic layer deposition of CoSi2 on itself. The slab was cut from the crystal at rev-vdW-DF2's lattice (a = 5.349 Å), and is 10.7 Å thick, with its lowest 50% of atoms held and Si outermost. In rev-vdW-DF2 it had the lowest surface energy of 18 endings of 9 low-index faces that aren't polar, each in its smallest cell, at chemical potentials midway between those of the film's equilibria with its two neighbouring solids. In rev-vdW-DF2's tests of this slab with Cl, CO and an adatom, a finer k-mesh than the energies' moved an energy of adsorption by up to 0.02 eV (1.6%), a wider cell (where the site was the same) by 0.01 eV (1.2%), and more held layers by 0.09 eV (7.5%), where the percentages are of those energies' mean size.", "method": "Plane-wave PAW DFT in our DFT code. rev-vdW-DF2 made the structures and vibrations, from starts that learned potentials proposed, and r²SCAN+rVV10, optB88-vdW and RPBE are single points on those structures. optB88-vdW is close kin to rev-vdW-DF2, so their agreement shows little. RPBE has no dispersion, so it binds large fragments too weakly, to the slab and to each other. A star marks what is adsorbed. Energies are electronic, with no zero-point energy unless they say so. PET-MAD ran with D3 dispersion. The slab is Co36Si72, with its lowest 54 atoms held, in a cell of 1.12 nm² by 32.5 Å, with a dipole correction. Its k-mesh is 2×2 shifted for structures and 3×3 shifted for energies, which are extrapolated from a Gaussian smearing of 0.2 eV. Each energy had a search for lower electronic states. rev-vdW-DF2's also tested for a magnet, and the other methods have spin only where it found one. In a bond or a structure the slab's atoms are marked (s) and the layer's (l), and z is from the slab's highest atom under the layer alone. Atoms count as bonded within 1.22 times the sum of their covalent radii plus 0.1 Å, and hollows of different stacking aren't told apart. Wavenumbers are with the slab held still, so by the reduced mass the stretch of a bond to one of its atoms is too low, by up to about half where that atom is much the lighter. The layer is held still too, so the stretch of a heavy atom's bond to one of its light atoms can be several times too low. The layer's copies are spectators, and whatever the equation names is added to them. Every structure has that same count, which stay whole on the slab but are arranged anew, and its energy is taken against the layer alone, as its own search arranged it, which needn't be the lowest way. What is added can squeeze the spectators into the rest of a small cell, which can cost more than on a wide face at this coverage. Only a metal atom that is added, bare or in a complex, may bond to spectators, and not if one of its ligands is their like. Any other bond to one counts as another species, and so as another step. Whether such a layer would form, or last at a process's temperature, isn't tested here. Each reactant and product is at its lowest found, in a cell of its own with the whole layer. But Si2Cl6* was sought by landing the free molecule, so a lower form may lie behind a barrier. A path may pass through such a form, and the values still count from the given one.", "the_layer_alone_in_rev-vdW-DF2": {"copies_by_their_bonds": {"Cl to 1 Si": 9}, "it_rebuilds_the_face": "It moves atoms of the slab by up to about 0.9 Å."}, "search": "The learned potential PET-MAD began 36 scans and 80 guesses with the bonds half made, tried tops in 64 further arrangements of the spectators, and refined the lowest. DFT tried 1 of its lowest paths, and a lower one may exist. Moves between sites, of the spectators too, are taken to be faster than the step.", "known_errors": ["Against 15 barriers of small molecules on Ru, Rh, Ir and NiAl, derived from measurements (three are those of functionals that match molecular beams, one of them RPBE), the mean absolute error was 0.41 eV (46% of the mean size) in rev-vdW-DF2, 0.50 (55%) in r²SCAN+rVV10, 0.35 (39%) in optB88-vdW and 0.16 (18%) in RPBE. On average rev-vdW-DF2 put the 7 from the gas 0.56 eV (77%) too low, the 5 splittings on the surface 0.29 eV (31%) too low and the 3 recombinations 0.28 eV (22%) too high. In rev-vdW-DF2, 29 differences between them of over 0.2 eV (0.87 on average) were 58% off, and 86% had the right sign. So rev-vdW-DF2 missed our pass mark (0.2 eV and 25%, with differences under 50% off and 85% right in sign). RPBE met it. Trends between faces are barely tested. No measured case had a halogen, a precursor or a large ligand, or was on Mo or a silicide.", "That check is of clean faces. Among spectators only two values were checked, water's binding among O on Ru and CO's barrier to burning among O on Rh (with 0.44 of a layer, against the measured 0.5), and the mean absolute error was 0.18 eV (20% of the mean size) in rev-vdW-DF2, 0.33 (37%) in r²SCAN+rVV10, 0.18 (21%) in optB88-vdW and 0.27 (30%) in RPBE. These are too few for a pass.", "A lower arrangement may exist. A fragment that is no step's reactant has seldom had such a start.", "Of 161 random states and tops on covered faces, a search twice as long from another seed found one lower by over 0.1 eV for 29 (18%), by 1.12 eV at most, and only a higher one for 25. It found one for 1 of the 2 that had none.", "In 14 random cases with no spin in the narrower cells, VASP's r²SCAN+rVV10 gave the saddles' heights over their two ends within 0.008 eV of this program's on average (1.0% of their mean size), and 0.04 eV at worst."], "outcome": "On the lowest proposed path DFT couldn't converge this step's saddle, so the barrier is only an estimate, which may be too high or too low. The top is no stationary point: DFT relaxed it with its reacting coordinates held where PET-MAD's path was highest, and with springs on any other bond within the adsorbate that was about to part. ", "in_rev-vdW-DF2": {"apart": {"Si2Cl6*": "it lies clear of the slab"}, "at_the_top": {"bonds_to_the_slab_Å": {"Si2–Si(s)": [2.67], "Cl7–Si(s)": [2.21], "Cl7–Co(s)": [2.61]}, "own_bonds_Å": {"Cl1–Si2": 2.09, "Si2–Cl3": 2.16, "Si2–Cl4": 2.17, "Si2–Si5": 2.56, "Si5–Cl6": 2.07, "Si5–Cl7": 2.59, "Si5–Cl8": 2.07}, "bader_charge_e": -0.64, "bader_charges_e": {"Cl1": -0.7, "Si2": 1.92, "Cl3": -0.68, "Cl4": -0.68, "Si5": 1.54, "Cl6": -0.69, "Cl7": -0.66, "Cl8": -0.69}, "work_function_eV": {"the_layer_alone": 5.96, "with_it": 5.52}, "wavenumbers_cm-1": "7 37 49 51 62 68 82 97 112 126 135 152 175 178 195 202 207 220 260 310 446 477 512 526", "to_the_nearest_spectators_Å": ["Cl4–Cl(l) 2.96", "Cl3–Cl(l) 3.00", "Cl7–Cl(l) 3.05"]}}, "notes": ["The clean face's top is no saddle.", "Past the top further bonds part, to give SiCl3* + SiCl2* + Cl*, so the path doesn't end at the equation's products.", "In RPBE the reactant lies above the free molecule at this structure, so barriers and rates from that state mean little there."], "notes_on_the_results": {"doubts": ["Si2Cl6*, with the layer, moves an atom of the slab by about 0.92 Å, so it doesn't simply lie on the face as that was cut."]}, "run_times": ["a search for a fragment's layers with the learned potential PET-MAD (126 atoms): 2,509 s on 16 vCPUs (AMD EPYC).", "anneals by molecular dynamics, and relaxations with a learned potential, and not DFT (117 atoms): 111 s on one shared H100.", "relaxations with a learned potential, and not DFT (117 atoms): 1 s on one shared H100.", "rev-vdW-DF2 relaxation of a slab in our DFT code, 3 runs (117 atoms): 76 to 271 s each on 16 vCPUs (AMD EPYC, Intel Xeon).", "rev-vdW-DF2 single point on a slab in our DFT code, with a search for lower electronic states, 4 runs (117 to 125 atoms): 26 to 644 s each on 16 vCPUs (AMD EPYC, Intel Xeon).", "a search for a fragment's poses with the learned potential PET-MAD (116 atoms): 670 s on 16 vCPUs (AMD EPYC).", "a search for a step's saddles with the learned potential PET-MAD, 2 runs (116 to 125 atoms): 3,866 to 9,417 s each on 16 vCPUs (AMD EPYC).", "a search for a fragment's poses among spectators with the learned potential PET-MAD (125 atoms): 1,048 s on 16 vCPUs (Intel Xeon).", "rev-vdW-DF2 search for a saddle and its ends in our DFT code, with the learned potential PET-MAD choosing the steps (125 atoms): 4,951 s on 16 vCPUs (Intel Xeon).", "r²SCAN+rVV10 single point on a slab in our DFT code, with a search for lower electronic states, 2 runs (117 to 125 atoms): 570 to 589 s each on 16 vCPUs (Intel Xeon).", "optB88-vdW single point on a slab in our DFT code, with a search for lower electronic states, 2 runs (117 to 125 atoms): 54 to 128 s each on 16 vCPUs (AMD EPYC, Intel Xeon).", "RPBE single point on a slab in our DFT code, with a search for lower electronic states, 2 runs (117 to 125 atoms): 59 to 78 s each on 16 vCPUs (AMD EPYC, Intel Xeon).", "rev-vdW-DF2 force constants of an adsorbate by finite differences in our DFT code, 2 runs (125 atoms): 551 to 1,008 s each on 16 vCPUs (Intel Xeon)."]}